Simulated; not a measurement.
{"formula": "Ca3CoMnO6", "space_group": "C2/c", "property": "effective masses", "method": {"name": "r²SCAN+U without spin–orbit coupling or phonons, as the bare bands' conductivity masses, averaged over each edge's carriers at 300 K", "program": "The DFT code and BoltzTraP2 26.3.1"}, "notes": ["A carrier's mass is the harmonic mean over directions.", "The distance to the next band is the least at one k-point, among the states within 0.1 eV of the edge.", "A density-of-states mass is that of one band with both spins which would hold as many carriers.", "The moments are held in their order, which a real crystal may have lost at 300 K. Another order, even of nearly the same energy, can halve or double a heavy mass.", "These masses can depend strongly on the U, and with the same U two codes differed by a quarter in one of our tests. Real carriers in such a crystal may hop as small polarons, which are left out.", "Coordinates of k are in the reciprocal axes of the conventional cell.", "The remaining notes are on the crystal's structure and ground state.", "In our tests on oxides, the gap in r²SCAN with a U missed measured ones by 0.5 eV on average, and was about as often too wide as too narrow.", "r²SCAN+U can choose the wrong magnetic order, or give one to a crystal that really has none.", "With a U, an order of the d orbitals can distort a crystal far more than it really does."], "caution": "Some of these results are doubtful; see the notes after them.", "values": {"electron_mass_mₑ": 5.0, "electron_masses_by_direction_mₑ": {"at 10° from c": 3.5, "along b": 6.0, "at 10° from the normal to the bc plane": 6.4}, "electron_density_of_states_mass_mₑ": 4.0, "effective_density_of_conduction_states_at_300_K_per_cm3": 2e+20, "conduction_bottom_at": "Γ", "distance_to_the_next_conduction_band_of_its_spin_eV": 0.0, "distance_to_the_conduction_bottom_of_the_other_spin_eV": 0.31, "hole_mass_mₑ": 3.3, "hole_masses_by_direction_mₑ": {"at 39° from the normal to the ab plane": 2.3, "at 39° from a": 2.4, "along b": 16}, "hole_density_of_states_mass_mₑ": 2.5, "effective_density_of_valence_states_at_300_K_per_cm3": 1e+20, "valence_top_at": "zone-boundary point k = (0, 1, 0)", "distance_to_the_next_valence_band_of_its_spin_eV": 0.19, "distance_to_the_valence_top_of_the_other_spin_eV": 0.18}, "structure": {"cell": {"a": 8.809, "b": 9.118, "c": 6.32, "beta": 92.64}, "sites": [["Ca", "4e", 0, 0.1107, 0.25], ["Ca", "8f", 0.1829, 0.43, 0.3877], ["Co", "4e", 0, 0.7454, 0.25], ["Mn", "4c", 0.25, 0.25, 0], ["O", "8f", 0.0644, 0.3508, 0.0434], ["O", "8f", 0.1309, 0.0844, 0.9156], ["O", "8f", 0.2333, 0.3142, 0.7137]], "relaxed_in": "r²SCAN+U (U = 2.3 eV on Co and 1.7 eV on Mn)", "starting_structure": "a measured one from the Crystallography Open Database"}, "ground_state": {"method": "r²SCAN+U", "program": "dft", "energy_above_hull_meV_per_atom": 0, "magnetic_order": "ferrimagnetic"}, "notes_on_the_results": {"notes": ["The remaining notes are on the crystal's structure and ground state.", "The crystal's relaxation began in space group R-3c with 22 atoms in the primitive cell, and didn't keep that symmetry."], "on_the_method": {"known_error": "We have no test on magnets or on bands as narrow as its electrons' and holes', whose masses depend strongly on the functional and the U, and whose real carriers often hop as small polarons."}}, "run_times": {"this_property": ["r²SCAN+U single point with band energies, 5 runs (22 atoms, 144 k-points, spin-polarised): from 32 s (bands at 70 k-points) to 1.8 min (bands at 297 k-points) on 16 vCPUs, summing to 6.9 min.", "BoltzTraP2, band interpolation and Boltzmann transport (22 atoms, 14 bands, 502 irreducible k-points): 11 s on 4 vCPUs (Intel Xeon).", "Together these used 1.8 vCPU-hours."]}}